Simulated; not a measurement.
{"formula": "MgZnSe2", "space_group": "Pmn2_1", "property": "point defect", "of": {"defect": "interstitial Mg"}, "method": {"name": "r²SCAN+rVV10 supercell at one k-point, searched from several starting structures in PBEsol, corrected for its size, and set against HSE06's band edges", "program": "VASP 6.6.1, with our DFT code for the band edges and the permittivity, and pydefect 0.10.1 for the correction", "known_error": "This sort of defect wasn't checked systematically, but donors' levels deeper than 0.1 eV were 0.4 eV from measured ones on average, and anion vacancies' 0.6 eV; formation energies were 0.5 eV off for Schottky and Frenkel pairs, nearly all in halides, and a like calculation of neutral oxygen vacancies was 0.8 eV off."}, "notes": ["Charges from +2 to −2 were calculated, in a supercell of 48 atoms whose images lie 9.8 Å apart. There, at one mean-value k-point, away from Γ, VASP relaxed 27 defect structures with PBEsol, and then, with r²SCAN+rVV10, the best at each charge that the defect held. A relaxation stops, often at its first step in the second functional, once it is predicted to gain under 4 meV more in the first or 8 meV in the second, and that gain is counted. One that runs out of steps may have up to 50 meV left. The size correction (after Kumagai and Oba) uses a static permittivity of 7.6 to 8.2 by axis.", "Only its likeliest places were calculated, so a lower one may have been missed. Only the nearest neighbours are listed, so longer bonds may be left out. HSE06 often makes so wide a gap too narrow, by a few tenths of an eV or, in the widest, by over 2 eV, so levels may lie further from one edge or both than is given, and one just inside the true gap may be missed. The edges' error also passes into the formation energies of charged states, and of those with a shallow or localised carrier.", "The remaining notes are on the crystal's structure and ground state.", "The gap in r²SCAN+rVV10 is typically 20 to 30% too narrow, by our tests."], "caution": "Some of these results are doubtful; see the notes after them.", "values": {"host_band_gap_eV": 3.01, "stable_charges": [2, 0], "further_charges_may_be_stable": true, "transition_levels": [{"charges": "+2/0", "above_valence_band_eV": 1.93, "below_conduction_band_eV": 1.08}], "formation_energy_with_fermi_level_at_valence_band_top_eV": {"+2": -1.55, "+1": 0.47, "0": 2.3, "-1": 5.91, "-2": 9.19}, "formation_energy_with_fermi_level_in_mid_gap_eV": 1.46, "growth_for_these_energies": {"favours_the_defect": "most", "chemical_potentials_from_elements_at_0_K_eV": {"Mg": -1.29}, "in_equilibrium_with": ["the phases into which the crystal would decompose, in its place", "elemental Zn", "solid MgSe from the Materials Project", "solid ZnSe from the Materials Project"]}, "opposite_growth": {"chemical_potentials_from_elements_at_0_K_eV": {"Mg": -2.88}, "in_equilibrium_with": ["the phases into which the crystal would decompose, in its place", "solid MgSe from the Materials Project", "solid MgSe₂ from the Materials Project"], "adds_to_formation_energy_eV": 1.59}, "capture_of_a_carrier": {"charge_before": 0, "captures": "hole", "zero_phonon_line_eV": 1.83, "relaxation_energy_eV": 0.39, "mean_phonon_energy_meV": 25, "huang_rhys_factor": null, "classical_barrier_to_nonradiative_capture_eV": null, "emission_peak_if_radiative_eV": 1.44, "emission_width_at_300_K_eV": 0.35}}, "structure": {"cell": {"a": 4.079, "b": 7.131, "c": 6.657}, "sites": [["Mg", "2a", 0, 0.0864, 0], ["Zn", "2a", 0, 0.4209, 0.499], ["Se", "2a", 0, 0.0958, 0.6168], ["Se", "2a", 0, 0.4262, 0.129]], "relaxed_in": "r²SCAN+rVV10", "starting_structure": "a calculated one from the Alexandria database"}, "ground_state": {"method": "r²SCAN+rVV10", "program": "our DFT code", "energy_above_hull_meV_per_atom": 27, "magnetic_order": "none"}, "notes_on_the_results": {"notes": ["Aligned by the mean electrostatic potential, HSE06's valence-band top lies 0.34 eV below r²SCAN+rVV10's, and its conduction-band bottom 0.18 eV above r²SCAN+rVV10's, whose gap is 2.50 eV with the supercell's settings. Unless it is said below, a deep level stays put while those edges move, so its depth changes by that edge's shift.", "The level (+2/0) takes more than one electron at once, but there the charge +1 lies 0.10 eV higher, so near that a negative U isn't shown.", "At a charge of +2, it has 6 Se at 2.72 to 2.96 Å, 3 Zn at 2.82 to 3.30 Å and 1 Mg at 2.97 Å. At a charge of 0, it has 4 Se at 2.54 to 2.60 Å and 1 Zn at 3.05 Å, and one Zn atom has moved 3.1 Å away from it.", "These energies put the crystal 27 meV per atom above its competing phases of other formulas, which is within the functional's error, so it is taken as level with them, which narrows the chemical potentials' range or fixes them. From its element at 0 K, whatever else that would form, it costs 1.29 eV less.", "At a charge of 0 the defect can capture a hole from the valence-band top, which frees 1.83 eV. The atoms then move, and give 0.39 eV to phonons, so the emission peaks at 1.44 eV. Of that relaxation, 0.05 eV is the correction for the cell's size, mostly for the ions' polarisation beyond it. The motion and its forces are only those within the cell. By the forces that set off that motion, the phonons' mean energy is 25 meV. That makes the band 0.23 eV wide at half its height in the cold, and 0.35 eV at 300 K. The classical barrier to capture and the Huang–Rhys factor are too sensitive to the small forces that were left on the initial structure to be given. Any error in HSE06's gap passes into these energies. This capture is at the level (+1/0), 1.83 eV above the valence-band top and 1.18 eV below the conduction-band bottom. That isn't among the levels above, since the state at a charge of +1 misses being stable by 0.10 eV where it comes nearest. In that state, with one unpaired electron and 46% of the atoms' spin on one Zn, it has 4 Se at 2.52 to 2.60 Å, and one Zn atom has moved 3.1 Å away from it. Stiff modes rule the phonons' mean energy, so a Huang–Rhys factor made from it would be a lower bound. In our tests in GaN, this method's emission peaks were 0.15 to 0.9 eV too low.", "At charges of +2, 0 and −2, six of the structures began with this Mg exchanged with a nearby Zn. Low-lying results were relaxed at neighbouring charges too. The promising ones were relaxed with r²SCAN+rVV10 too, and were to count only where they lay over 0.05 eV below the best other structure. In VASP's runs with r²SCAN+rVV10, those led to a lower structure than the rest of the search did, by 0.59 eV at +1, 2.18 eV at 0, 2.47 eV at −1 and 1.40 eV at −2. At +1, 0, −1 and −2 this Mg has taken the place of one Zn, and lies 0.05 to 0.20 Å from that site. So the defect is there really Mg on Zn's site, with an interstitial Zn 2.74 to 3.16 Å away. At 0 that Zn has 2 Zn at 2.71 to 2.74 Å, 4 Mg at 2.77 to 3.12 Å and 6 Se at 2.82 to 3.20 Å. No barrier between the forms was calculated, so a higher one may persist, with other levels. Not every stable charge has that form, and a level between two forms holds only in equilibrium, since the atoms have to change places. Once this Mg has the site of one Zn, and that atom lies about 4.4 Å away or more, the two are taken as separate defects, and aren't counted here. Those may together cost less.", "Where this defect's charge is −2, an atom has left its site, or a carrier lies some way off, so the defect has no clear centre. The size correction's point charge is then put at whichever of several places, among the defect's parts, makes the correction largest. One point charge describes so extended a defect only roughly, so that energy and its levels are less sure.", "With the Fermi level less than 0.78 eV above the valence-band top its energy is below zero, so it would form until it had pushed the Fermi level back.", "Another form of this crystal is 3 meV per atom lower, so this one may be unstable to a distortion that this supercell can't hold."]}, "run_times": {"this_property": ["Our DFT code, r²SCAN single point, 2 runs (8 atoms): 9 s (54 k-points) and 15 s (192 k-points) on 4 vCPUs (AMD EPYC).", "Our DFT code, r²SCAN single point with band energies, 3 runs (8 atoms): from 8 s (54 k-points, bands at 4 k-points) to 15 s (108 k-points, bands at 4 k-points) on 4 vCPUs (AMD EPYC), summing to 37 s.", "Our DFT code, HSE06 single point (8 atoms, 54 k-points): 28 s on 16 vCPUs (AMD EPYC).", "Our DFT code, r²SCAN DFPT Γ-point phonons, permittivity and Born charges with their ground state (8 atoms, 90 k-points, further k-points of its own for the field's response): 63 s on 16 vCPUs (AMD EPYC).", "pydefect, finite-size charge corrections, 31 runs: 2 to 5 s each on 4 vCPUs, summing to 89 s.", "Its runs, timed or not, include those on the perfect crystal, and any on an element, but not those behind its hull of competing phases."]}}